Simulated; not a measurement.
{"formula": "Mg3Pd5", "space_group": "Pbam", "property": "relaxed structure and formation energy", "method": {"name": "r²SCAN", "program": "dft", "known_error": "On alloys and other crystals with few anions or none in our tests, it missed measured formation enthalpies by 0.05 eV per atom and volumes by 1.5% on average. Its competing phases and elements may have used any of our builds. Put on one zero, their energies agreed within 0.13 meV per atom in nine of ten, but about one magnetic run in fifty ended in another state."}, "notes": ["A learned potential took the relaxation's first steps, and DFT finished it. No distortion of lower symmetry was looked for, except any that an order of spins or orbitals brings, so the crystal may be unstable against one.", "The hull is built from a list of measured and predicted phases of these elements, in the same method. Most of those were relaxed by a learned potential and then loosely by DFT, which in a few left the potential's cell as it was.", "In our tests the cohesive energies of 22 transition metals missed by 0.4 eV per atom on average, and a compound carries its elements' errors in proportion.", "The states at the Fermi level are averaged over about 0.1 eV.", "A label such as Mg1 counts that element's sites, in the structure's order.", "The formation energy is relative to hcp Mg and fcc Pd (ferromagnetic in r²SCAN, unlike the real metal; the moments lower that metal by about 10 meV per Pd atom).", "Our list of phases has no other structure of this formula, so none was compared.", "The relaxed crystal is itself among the listed phases, one from the Materials Project."], "values": {"formation_energy_eV_per_atom": -0.628, "energy_above_hull_meV_per_atom": 0, "cohesive_energy_eV_per_atom": 3.83, "band_gap_eV": 0.0, "states_at_fermi_level_per_eV_per_atom": 0.27, "unenhanced_sommerfeld_coefficient_mJ_per_K2_per_mol_of_atoms": 0.65, "density_g_per_cm3": 8.18, "volume_Å3_per_atom": 15.36, "magnetic_order": "none", "dimensions_of_bonding": 3, "is_polar": false, "nearest_neighbours_Å": {"Mg–Pd": 2.62}, "neighbours": {"Mg1": "8 Pd (4 at 2.62, 2 at 2.66 and 2 at 2.73 Å) and 4 Mg at 3.14 Å", "Mg2": "10 Pd at 2.67 to 2.86 Å and 2 Mg at 3.14 Å", "Pd1": "6 Mg at 2.73 Å and 6 Pd (2 at 2.78 and 4 at 2.99 Å)", "Pd2": "5 Mg (1 at 2.66, 2 at 2.71 and 2 at 2.86 Å) and 7 Pd at 2.73 to 2.96 Å", "Pd3": "6 Mg at 2.62 to 2.81 Å and 7 Pd at 2.88 to 3.09 Å"}, "lowest_mixture_of_other_formulas": [{"formula": "Mg2Pd3", "space_group": "C2/m", "share_of_atoms": 0.625, "formation_energy_eV_per_atom": -0.652, "structure_is_by_analogy": true}, {"formula": "MgPd2", "space_group": "Pnma", "share_of_atoms": 0.375, "formation_energy_eV_per_atom": -0.587, "structure_is_from": "the Materials Project"}], "energy_above_that_mixture_meV_per_atom": -1}, "structure": {"cell": {"a": 5.453, "b": 10.662, "c": 4.226}, "sites": [["Mg", "2a", 0, 0, 0], ["Mg", "4h", 0.1679, 0.3626, 0.5], ["Pd", "2c", 0, 0.5, 0], ["Pd", "4g", 0.0995, 0.756, 0], ["Pd", "4h", 0.1802, 0.1118, 0.5]], "relaxed_in": "r²SCAN", "before_relaxation": {"source": "a calculated one from the Materials Project", "space_group": "Pbam", "cell": {"a": 5.469, "b": 10.665, "c": 4.214}, "sites": [["Mg", "2a", 0, 0, 0], ["Mg", "4h", 0.1671, 0.3633, 0.5], ["Pd", "2c", 0, 0.5, 0], ["Pd", "4g", 0.0998, 0.756, 0], ["Pd", "4h", 0.1799, 0.1123, 0.5]]}}, "notes_on_the_results": {"notes": ["No lower state came from starting with parallel spins.", "Its electrons could fill whole bands, but these overlap the next by at least 1.17 eV."]}, "run_times": {"relaxation_and_ground_state": ["The learned potential PET-MAD, first guess at the structure, which DFT may not use (16 atoms): 10 s on 4 vCPUs (Intel Xeon).", "r²SCAN single point, 5 runs (16 atoms): from 14 s (48 k-points, spin-polarised) to 1.7 min (378 k-points) on 4 vCPUs, summing to 4.2 min.", "r²SCAN relaxation (16 atoms, 168 k-points, 5 steps): 31 s on 4 vCPUs (Intel Xeon).", "r²SCAN relaxation (16 atoms, 378 k-points, 5 steps): 33 s on 16 vCPUs (Intel Xeon).", "r²SCAN single point with band energies (16 atoms, 180 k-points, bands at 183 k-points): 27 s on 16 vCPUs (Intel Xeon).", "Together these used 36 vCPU-minutes."]}}